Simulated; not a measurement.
{"formula": "GdNi3Al9", "space_group": "R32", "property": "Bader charges", "method": {"name": "r²SCAN, with Bader's analysis of an all-electron density by linearised augmented plane waves (LAPW), on the structure that was relaxed by PAW", "program": "The DFT code, after a first analysis in the DFT code", "known_error": "LAPW is used since a first analysis by PAW showed a very flat density between the atoms. There a small change of the density can create, remove or multiply the electrons outside the atoms, and the DFT code warns that even a small error or strain can change an atom's charge by over 1 e. We give no figure for LAPW's own error, and these values are for one functional, one volume and one k-mesh, and for its default basis. A larger basis can still change or remove a faint maximum."}, "notes": ["Sites are numbered by element in the order of the structure's list, and are given only where an element's atoms differ by 0.05 e or more.", "A Bader charge is not an oxidation state: in a salt it's usually smaller, and in an alloy it also counts how the atoms share the space.", "Our own script averages the atoms' charges, and gives any maximum of the density on a bond between two like atoms of a non-metal or metalloid to those atoms.", "Electrons between the atoms, as in an electride, count as an atom's unless the density has a maximum there.", "The remaining notes are on the crystal's structure and ground state.", "r²SCAN can choose the wrong magnetic order in a metal."], "structure": {"cell": {"a": 7.255, "c": 27.319}, "sites": [["Gd", "6c", 0, 0, 0.1668], ["Ni", "18f", 0, 0.6606, 0.4179], ["Al", "6c", 0, 0, 0.0518], ["Al", "6c", 0, 0, 0.2819], ["Al", "6c", 0, 0, 0.3867], ["Al", "9d", 0.6658, 0, 0], ["Al", "9e", 0.7923, 0, 0.5], ["Al", "18f", 0, 0.329, 0.5683]], "relaxed_in": "r²SCAN", "starting_structure": "a calculated one from the Materials Project"}, "values": {"mean_charges_e": {"Gd": 1.31, "Ni": -3.91, "Al": 1.22}, "charges_of_unlike_sites_e": {"Al1": 1.17, "Al2": 1.11, "Al3": 1.08, "Al4": 1.42, "Al5": 1.1, "Al6": 1.28}, "mean_basin_volumes_Å3": {"Gd": 17.4, "Ni": 30.0, "Al": 10.8}, "electrons_outside_the_atoms_per_formula_unit": 0.57}, "ground_state": {"method": "r²SCAN", "program": "dft", "energy_above_hull_meV_per_atom": 0, "magnetic_order": "antiferromagnetic"}, "notes_on_the_results": {"notes": ["The density has maxima away from the nuclei, whose 0.57 electrons per formula unit belong to no atom.", "No other run in this record confirms LAPW's figures.", "The LAPW run was spin-polarised, and its cell of 26 atoms ended with an absolute magnetisation of 15.34 μB, for the first analysis's 15.33."]}, "run_times": {"this_property": ["r²SCAN single point with Bader charges (26 atoms, 245 k-points, spin-polarised): 62 s on 16 vCPUs (AMD EPYC).", "r²SCAN all-electron LAPW single point with Bader charges (26 atoms, 245 k-points, spin-polarised): 8.9 min on 16 vCPUs (Intel Xeon).", "Together these used 2.6 vCPU-hours."]}}